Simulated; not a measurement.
{"formula": "Mg6PdAg5", "space_group": "P2/m", "property": "Bader charges", "method": {"name": "r²SCAN, with Bader's analysis of the density", "program": "our DFT code", "known_error": "In our tests on over 100 crystals, our DFT code's and VASP's mean charges of an element differed by 0.01 e in the median, and by about 0.3 e at most, in perchlorates, where our DFT code's match a calculation with all the electrons."}, "notes": ["A Bader charge is not an oxidation state: in a salt it's usually smaller, and in an alloy it also counts how the atoms share the space.", "Our own script averages the atoms' charges, and gives any maximum of the density on a bond between two like atoms of a non-metal or metalloid to those atoms.", "Electrons between the atoms, as in an electride, count as an atom's unless the density has a maximum there."], "values": {"mean_charges_e": {"Mg": 1.56, "Pd": -1.99, "Ag": -1.47}, "mean_basin_volumes_Å3": {"Mg": 6.1, "Pd": 30.4, "Ag": 28.9}}, "structure": {"cell": {"a": 4.614, "b": 6.61, "c": 7.301, "beta": 108.2}, "sites": [["Mg", "2i", 0, 0.241, 0], ["Mg", "4o", 0.3381, 0.2454, 0.6755], ["Pd", "1d", 0.5, 0, 0], ["Ag", "1e", 0.5, 0.5, 0], ["Ag", "2m", 0.1682, 0, 0.3371], ["Ag", "2n", 0.1684, 0.5, 0.3377]], "relaxed_in": "r²SCAN", "starting_structure": "a calculated one from the Alexandria database"}, "ground_state": {"method": "r²SCAN", "program": "our DFT code", "energy_above_hull_meV_per_atom": 1, "magnetic_order": "none"}, "notes_on_the_results": {"notes": ["The remaining notes are on the crystal's structure and ground state.", "The crystal's structure is within 0.1 Å of space group Cmmm."]}, "run_times": {"this_property": ["Our DFT code, r²SCAN single point with Bader charges (12 atoms, 440 k-points): 18 s on 16 vCPUs (AMD EPYC)."]}}